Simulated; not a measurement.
{"formula": "CoGa2O4", "space_group": "Imma", "property": "relaxed structure and ground state", "method": {"name": "r²SCAN", "program": "VASP 6.6.1", "in_general": "The crystal is relaxed with density functional theory in VASP, a plane-wave PAW code, using r²SCAN, a meta-GGA functional, with spin. DFT starts from a learned potential's guess (PET-MAD or PET-OMat) where that lies near the starting structure, and from the starting structure too where the guess goes far. A few collinear magnetic orders are tried wherever a moment survives, and the relaxation keeps the starting symmetry unless such an order lowers it. All this is at 0 K, for perfectly ordered crystals, without zero-point energy, spin–orbit coupling, a Hubbard U or long-range dispersion forces. VASP gives the energies, forces and stresses, and our own optimiser moves the atoms and the cell, with the stress corrected for the finite cutoff.", "caveats": ["The real crystal is a cubic spinel with somewhat over half its Co on octahedral sites, mixed with Ga, and the rest on tetrahedral ones. This is an ordered model with all of it on octahedral sites, in Imma, whose a and b axes lie at 45° to the cube's."]}, "values": {"volume_Å3_per_atom": 10.26, "density_g_per_cm3": 6.07, "formation_energy_eV_per_atom": -1.814, "cohesive_energy_eV_per_atom": 4.9, "band_gap_eV": 0.8, "least_direct_gap_eV": 0.8, "magnetic_order": "antiferromagnetic", "net_spin_moment_μB_per_formula_unit": 0.0, "largest_atomic_spin_moment_μB": 2.54}, "structure": {"cell": {"a": 5.783, "b": 5.934, "c": 8.371}, "sites": [["Co", "4c", 0.25, 0.25, 0.25], ["Ga", "4a", 0, 0, 0], ["Ga", "4e", 0, 0.25, 0.6344], ["O", "8h", 0, 0.0056, 0.2355], ["O", "8i", 0.2349, 0.25, 0.9983]], "relaxed_in": "r²SCAN", "starting_structure": "a calculated one from the Alexandria database", "before_relaxation": {"space_group": "Imma", "cell": {"a": 5.86, "b": 6.003, "c": 8.452}, "sites": [["Co", "4c", 0.25, 0.25, 0.25], ["Ga", "4a", 0, 0, 0], ["Ga", "4e", 0, 0.25, 0.6348], ["O", "8h", 0, 0.0065, 0.2361], ["O", "8i", 0.2352, 0.25, 0.9984]]}}, "notes_on_the_results": {"notes": ["Relaxed CoGa₂O₄: space group Imma, 14 atoms in the primitive cell, 10.26 Å³ per atom, 6.07 g/cm³", "Neighbours: Co has 6 O (4 at 2.05 and 2 at 2.11 Å) [CoO₆ octahedron, angles 85 to 95°]. Ga1 has 6 O (2 at 1.97 and 4 at 2.01 Å) [GaO₆ octahedron, angles 85 to 95°]. Ga2 has 4 O (2 at 1.87 and 2 at 1.89 Å) [GaO₄ tetrahedron]. O1 has 2 Ga at 1.87 and 1.97 Å and 2 Co at 2.05 Å. O2 has 3 Ga (1 at 1.89 and 2 at 2.01 Å) and 1 Co at 2.11 Å. The shortest Co–Co distance is 2.89 Å, Co–Ga 2.94 Å and Ga–Ga 2.97 Å.", "Formation energy: −1.814 eV per atom, from ferromagnetic fcc Co (space group Fm-3m, lower in r²SCAN than its usual form), α-Ga (space group Cmce) and O₂ molecules.", "Magnetism: antiferromagnetic, with no net moment. Spins are opposed in all of the Co–Co pairs at 2.89 Å. The spins form alternating (100) layers, 2.9 Å apart. The moments within atomic spheres, whose radii are about 0.4 of each atom's shortest bond and so grow with it, are Co ±2.54, O2 ±0.03 μB.", "This is the lowest state found from nine collinear starts. On the structure relaxed from parallel spins, rougher runs with fewer k-points give the states these energies in meV per Co, by the share of Co–Co pairs that are opposed: this order (all at 2.89 Å and none at 5.13 Å), −13.4; all at 2.89 Å and half at 5.13 Å, −9.5; none at 2.89 Å and all at 5.13 Å, −9.3; all at 2.89 Å and all at 5.13 Å, −4.5; parallel, 0. With the full k-points, and relaxed only where that promised a gain, this state lies 12.8 meV per Co below parallel spins. This order promised next to none, so its structure is the one to which the parallel start relaxed. The list leaves out further states, from −3.9 up.", "Band gap (r²SCAN): 0.80 eV, direct. That is in the zone of the magnetic cell, which is twice as large as the crystal's primitive cell and folds its bands."]}, "run_times": {"this_calculation": ["The learned potential PET-OMat, first guess at the structure, which DFT may not use (14 atoms): 7 s on 4 vCPUs (AMD EPYC).", "VASP, r²SCAN single point, 7 runs (light settings): from 4.7 min (14 atoms, 4×4×4 k-mesh) to 27 min (28 atoms, 36 k-points, spin-polarised) on 4 vCPUs (Intel Xeon), summing to 94 min.", "VASP, r²SCAN single point, 9 runs (spin-polarised): from 7.5 min (14 atoms, 192 k-points) to 2.2 h (28 atoms, 96 k-points) on 16 vCPUs, summing to 4.0 h.", "The learned potential PET-OMat, finite-difference Hessian to precondition DFT's relaxation, 3 runs: from 9 s (14 atoms) to 13 s (28 atoms) on 4 vCPUs (AMD EPYC), summing to 32 s.", "VASP, r²SCAN relaxation, 2 runs (spin-polarised): 10 min (14 atoms, 4×4×4 k-mesh, 3 steps) and 2.2 h (28 atoms, 32 k-points, 4 steps) on 16 vCPUs (Intel Xeon).", "VASP, r²SCAN relaxation (28 atoms, 96 k-points, spin-polarised, 8 steps): 1.8 h on 32 vCPUs (AMD EPYC).", "VASP, r²SCAN single point with band energies (28 atoms, 96 k-points, bands at 111 k-points, spin-polarised): 3.2 h on 16 vCPUs (AMD EPYC).", "Together these used 219 vCPU-hours."]}}